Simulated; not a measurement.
{"formula": "LiPuO2(AsO4)", "space_group": "P-1", "property": "refractive index and optical absorption", "method": {"name": "r²SCAN by independent particles, moved to HSE06's gap, without excitons, local fields, phonons or spin–orbit coupling", "program": "dft", "known_error": "We have no test on magnets, and in our tests on 54 other crystals with direct gaps over 1.2 eV, it missed the refractive index measured below the gap by 3% on average."}, "notes": ["Spin–orbit coupling, which is left out, splits a partly filled f shell, and may change the gap and this spectrum markedly.", "The onsets share the error of HSE06's gap. We have no test on such magnets, and in our tests on four magnetic dioxides of actinides HSE06 missed the measured gap by 0.3 eV on average.", "Coordinates of k are in the reciprocal axes of the conventional cell.", "The remaining notes are on the crystal's structure and ground state.", "A partly filled 5f shell has several states in r²SCAN, and a calculation can end in one that is up to 0.1 eV per atom above the lowest, with another gap and another ranking of the magnetic orders.", "r²SCAN puts the filled 5f levels of plutonium too high and the empty ones too low, so the real gap may be much wider than r²SCAN's, as it was by 1.5 to 2 eV in our tests of three dioxides.", "With spin–orbit coupling a gap in r²SCAN is usually too narrow, so it needn't be nearer the real one than the gap without.", "r²SCAN can choose the wrong magnetic order, or give one to a crystal that really has none."], "caution": "Some of these results are doubtful; see the notes after them.", "structure": {"cell": {"a": 5.012, "b": 5.243, "c": 10.169, "alpha": 90.16, "beta": 97.1, "gamma": 105.61}, "sites": [["Li", "2i", 0.0525, 0.4504, 0.767], ["Pu", "1a", 0, 0, 0], ["Pu", "1h", 0.5, 0.5, 0.5], ["As", "2i", 0.4266, 0.0287, 0.7443], ["O", "2i", 0.178, 0.4785, 0.4031], ["O", "2i", 0.1995, 0.835, 0.8381], ["O", "2i", 0.251, 0.3018, 0.992], ["O", "2i", 0.2578, 0.8374, 0.1652], ["O", "2i", 0.2965, 0.2741, 0.6796], ["O", "2i", 0.4588, 0.8388, 0.6185]], "relaxed_in": "r²SCAN", "starting_structure": "a guess, made by putting other elements into another crystal's structure, and relaxing or resizing it with learned potentials"}, "values": {"refractive_index_at_long_wavelengths": 1.82, "electronic_permittivity": 3.33, "refractive_index_at_589_nm": 1.86, "refractive_index_at_589_nm_by_polarisation": {"at 25° from b": 1.84, "at 36° from c": 1.85, "at 47° from a": 1.9}, "birefringence_at_long_wavelengths": 0.069, "birefringence_at_589_nm": 0.057, "abbe_number": 27, "onset_of_direct_absorption_at_1_per_μm_eV": 3.46, "onset_above_band_gap_eV": 0.05, "onset_of_direct_absorption_at_10_per_μm_eV": 4.4, "direct_absorption_at_589_nm_per_μm": 0, "efficiency_of_an_ideal_solar_cell_0.5_μm_thick_by_direct_absorption_percent": 1.1}, "ground_state": {"method": "r²SCAN", "program": "dft", "energy_above_hull_meV_per_atom": 0, "magnetic_order": "ferromagnetic", "kind_of_order_is_decided_in_this_method": false}, "notes_on_the_results": {"notes": ["Every transition is moved up by 1.85 eV, which makes the least direct gap 3.41 eV, as in HSE06. That is also its band gap.", "The transition across r²SCAN's least direct gap, at the zone-boundary point k = (0, 0.5, −0.5), is forbidden or nearly so: its Kane energy 2|p|²/m is under 0.01 eV. No transition at that point up to 3.0 eV higher has a mean Kane energy of 1 eV.", "Some polarisation reaches 1 per μm at 3.42 eV, and at 4.19 eV all of them do, a spread of 0.77 eV. The first polarisation lies at 41° from b and the last at 32° from a, 82° apart. In between, the strongest absorption falls back to 1.5 per μm, at 4.02 eV.", "Up to 10 eV, the mean ε₂, smoothed by 0.1 eV, has peaks of 2.1 at 8.2 eV and 3.2 at 9.2 eV.", "The shift exceeds the gap that it corrects, so the strength of the absorption near the edge is uncertain. Where that absorption is strong, the index is uncertain too, even at long wavelengths. In a magnet one shift for all transitions is crude, and those within an ion's own shell, which colour many such crystals, are missing. With Pu, spin–orbit coupling could lower the edge by anything from almost nothing to about 1.2 eV, and no value from this spectrum is corrected for that. If p, d or f levels of Pu form a band edge, spin–orbit coupling mixes them, which can brighten a weak or forbidden transition, though not one that parity forbids, and can shrink the spread between polarisations. r²SCAN misplaces the f levels of Pu, so the transitions from or to them are unreliable.", "The remaining notes are on the crystal's structure and ground state.", "The ground state's moments on plutonium are the spins alone, without the orbital moments that spin–orbit coupling brings. The real moments on plutonium, and their order, may be quite different, or they may vanish.", "The magnetic order is undecided, since the lowest states are too close to rank with confidence.", "The gap depends on the order: in r²SCAN and on the same k-points, another state, with opposed spins and no net moment, has a gap that is 0.08 eV wider."]}, "run_times": {"this_property": ["HSE06 single point with band energies, 2 runs (18 atoms, 24 k-points, bands at 4 k-points, spin-polarised): 8.0 to 11 min each on 16 vCPUs (Intel Xeon).", "PBEsol+U single point, 2 runs (18 atoms, 12 k-points, spin-polarised): 10 to 27 s each on 4 vCPUs (Intel Xeon).", "PBEsol+U search for the lowest filling of the orbitals (18 atoms, 12 k-points, spin-polarised, light settings): 51 s on 4 vCPUs (Intel Xeon).", "r²SCAN single point with independent-particle optics, 2 runs (18 atoms, 168 k-points, spin-polarised): 2.1 min (1 k-point for the optics, 51 empty bands) and 34 min (79 empty bands, k·p interpolation between the k-points) on 16 vCPUs (Intel Xeon).", "Together these used 15 vCPU-hours."]}}